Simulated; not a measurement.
{"formula": "BaSiAs2", "space_group": "I-42d", "property": "electric field gradients and quadrupole couplings", "method": {"name": "r²SCAN+rVV10", "program": "dft", "known_error": "In our tests on 74 crystals, 83 quadrupole couplings of various elements lay typically 10% from the measured ones, and within 25% four times in five, though small ones can be far off."}, "notes": ["The gradients are for atoms at rest. Vzz is the tensor's principal value of largest size. A coupling is the size of eQVzz/h, for the isotope's tabulated quadrupole moment Q (Stone, IAEA, INDC(NDS)-0833, 2021)."], "caution": "The crystal's structure or ground state is in some doubt; see the notes after the results.", "structure": {"cell": {"a": 7.331, "c": 7.954}, "sites": [["Ba", "4a", 0, 0, 0], ["Si", "4b", 0, 0, 0.5], ["As", "8d", 0.3483, 0.25, 0.125]], "relaxed_in": "r²SCAN+rVV10", "starting_structure": "a calculated one from the Alexandria database"}, "values": {"sites": {"Ba": {"Vzz_1e21_V_per_m2": 4.1, "asymmetry": 0.0, "isotope": "137Ba", "quadrupole_coupling_size_MHz": 23.4, "highest_NQR_line_MHz": 11.7}, "Si": {"Vzz_1e21_V_per_m2": 2.24, "asymmetry": 0.0}, "As": {"Vzz_1e21_V_per_m2": 15.0, "asymmetry": 0.71, "Vzz_axis": "at 30° to its shortest bond (to Si)", "isotope": "75As", "quadrupole_coupling_size_MHz": 113, "highest_NQR_line_MHz": 60.9}}}, "ground_state": {"method": "r²SCAN+rVV10", "program": "dft", "energy_above_hull_meV_per_atom": 23, "magnetic_order": "none"}, "notes_on_the_results": {"notes": ["By Löwdin's projections, As's p orbital along the axis of Vzz holds 1.04 electrons, and the two across it 1.37 each on average. These counts move charge from anions to cations, so they compare only between sites with like neighbours, and to about 0.03 electron. In our tests such counts followed large changes of a gradient, but not always those of about 10%.", "The remaining notes are on the crystal's structure and ground state.", "The crystal lies 23 meV per atom above another structure of this formula, one from Alexandria in space group C2/c.", "At its size, the gap in r²SCAN+rVV10 is typically 20 to 40% too narrow, by our tests, and can be under half the real one."]}, "run_times": {"this_property": ["r²SCAN+rVV10 single point with electric field gradients (8 atoms, 192 k-points): 14 s on 4 vCPUs (AMD EPYC).", "r²SCAN+rVV10 single point (8 atoms, 192 k-points): 18 s on 4 vCPUs (AMD EPYC).", "Together these used 2.1 vCPU-minutes."]}}